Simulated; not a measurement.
{"formula": "La4InBiO", "space_group": "Cmcm", "property": "electric field gradients and quadrupole couplings", "method": {"name": "r²SCAN+rVV10", "program": "dft", "known_error": "In our tests on 74 crystals, none a known magnet or with a U, 83 quadrupole couplings lay typically 10% from the measured ones, but small ones can be far off, and in four salts with nearly degenerate d orbitals Fe's Mössbauer splittings were mostly 1.6 to 3 times too large."}, "notes": ["The gradients are for atoms at rest. Vzz is the tensor's principal value of largest size. A coupling is the size of eQVzz/h, for the isotope's tabulated quadrupole moment Q (Stone, IAEA, INDC(NDS)-0833, 2021, and for Bi arXiv:2503.19488). A site's number counts its element's sites in the structure's order. The gradients are calculated with harder PAW data than usual, which can change the gradients at elements other than Bi by about a tenth.", "Spin–orbit coupling is left out, which can move the gradients at and beside In and Bi. In our tests it moved some heavy elements' by next to nothing, and Bi's in Bi₂Se₃ by over half.", "The gradients are those of the magnetic state, whose order, uneven filling of the orbitals or slight distortion can give a site a gradient or an asymmetry that the structure's symmetry forbids. Where it makes a site's atoms differ, the largest is given. An NQR line leaves out the hyperfine field of that order, which would split it.", "The remaining notes are on the crystal's structure and ground state.", "r²SCAN+rVV10 can give a metal moments that are too large, or that the real one lacks, and can choose the wrong order."], "caution": "Some of these results are doubtful; see the notes after them.", "values": {"sites": {"La1": {"Vzz_1e21_V_per_m2": -2.68, "asymmetry": 0.82, "isotope": "139La", "quadrupole_coupling_size_MHz": 13.4, "highest_NQR_line_MHz": 2.66}, "La2": {"Vzz_1e21_V_per_m2": -8.66, "asymmetry": 0.59, "isotope": "139La", "quadrupole_coupling_size_MHz": 43.2, "highest_NQR_line_MHz": 8.91}, "La3": {"Vzz_1e21_V_per_m2": -15.9, "asymmetry": 0.78, "isotope": "139La", "quadrupole_coupling_size_MHz": 79.0, "highest_NQR_line_MHz": 15.8}, "In": {"Vzz_1e21_V_per_m2": -2.38, "asymmetry": 0.7, "isotope": "115In", "quadrupole_coupling_size_MHz": 44.4, "highest_NQR_line_MHz": 7.1}, "Bi": {"Vzz_1e21_V_per_m2": 10.8, "asymmetry": 0.86, "Vzz_axis": "along a", "isotope": "209Bi", "quadrupole_coupling_size_MHz": 110, "highest_NQR_line_MHz": 17.1}, "O": {"Vzz_1e21_V_per_m2": -0.17, "asymmetry": 0.65, "isotope": "17O", "quadrupole_coupling_size_MHz": 0.104, "highest_NQR_line_MHz": 0.029}}}, "structure": {"cell": {"a": 6.798, "b": 18.253, "c": 6.735}, "sites": [["La", "4c", 0, 0.0631, 0.25], ["La", "4c", 0, 0.4213, 0.25], ["La", "8d", 0.25, 0.25, 0], ["In", "4c", 0, 0.8846, 0.25], ["Bi", "4c", 0, 0.6116, 0.25], ["O", "4c", 0, 0.2923, 0.25]], "relaxed_in": "r²SCAN+rVV10", "starting_structure": "a calculated one from the Alexandria database"}, "ground_state": {"method": "r²SCAN+rVV10", "program": "dft", "energy_above_hull_meV_per_atom": 81, "magnetic_order": "ferromagnetic"}, "notes_on_the_results": {"notes": ["By Löwdin's projections, Bi's p orbital along the axis of Vzz holds 1.25 electrons, and the two across it 1.28 each on average. These counts move charge from anions to cations, so they compare only between sites with like neighbours, and to about 0.03 electron. In our tests an imbalance of under 0.2 electron followed the gradient poorly.", "At La1, La2, La3, In and O, a coarser mesh of k-points may change the gradient by up to a quarter, or by 0.04 × 10²¹ V/m² where it is small.", "Where the asymmetry is near 1, Vzz's sign and axis say little."]}, "run_times": {"this_property": ["r²SCAN+rVV10 single point with electric field gradients, 2 runs (14 atoms, spin-polarised, 800 eV cutoff): 3.2 min (216 k-points) and 6.0 min (480 k-points) on 16 vCPUs (Intel Xeon).", "r²SCAN+rVV10 single point (14 atoms, 240 k-points, spin-polarised): 2.0 min on 16 vCPUs (Intel Xeon).", "Together these used 3.0 vCPU-hours."]}}